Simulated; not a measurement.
{"formula": "Ti3Nb2Mn", "space_group": "P2_1/m", "property": "orbital make-up of the electronic states", "method": {"name": "r²SCAN, with Löwdin's projections of the states", "program": "our DFT code", "known_error": "In our tests on 61 crystals, our DFT code and VASP agreed within 0.05 eV on a centre and 1 point on a share nine times in ten, but another choice of orbitals often changes a share by 10 to 60% of itself, and typically moves a centre by 0.1 eV, or by 0.3 for an early metal's d and 0.7 for a metal's p."}, "notes": ["Our DFT code projects the states on free atoms' orbitals, made orthogonal by Löwdin's method, and our own script averages over energy, so counts and shares are approximate.", "A shell's centre is the mean energy of the middle 80% of its filled states, over all its element's atoms, and its marks are the means around their 10% and 90% points. Its count includes its share of the bonds, so a formally empty shell has one too.", "Energies are from the Fermi level, and states are counted down to −12 eV, or −17 for Ti 3d and Nb 4d. A shell may have gaps between its marks, so its centre is a mean and needn't be a level. Weight in a distant band can pull a mark far out, and the centre too.", "Densities of states are of both spins, and are converged to about 5%, except beside narrow peaks and in dips. Those at the Fermi level are averaged over about 0.1 eV, so beside a steep edge they take in its tail.", "The rest of the states lies in shells that aren't named, such as most elements' outer s, or in no orbital, as between the atoms. Most metals' empty p shells aren't projected on, so their neighbours' counts and shares take in part of that weight.", "The remaining notes are on the crystal's structure and ground state.", "r²SCAN can give a metal moments that are too large, or that the real one lacks, and can choose the wrong order."], "values": {"filled_shells": {"Ti 3d": {"electrons_per_atom": 2.9, "centre_eV": -1.38, "lower_mark_eV": -3.0, "upper_mark_eV": -0.2}, "Nb 4d": {"electrons_per_atom": 4.5, "centre_eV": -1.66, "lower_mark_eV": -3.2, "upper_mark_eV": -0.4}, "Mn 3d": {"electrons_per_atom": 5.7, "centre_eV": -2.58, "lower_mark_eV": -3.4, "upper_mark_eV": -0.7}}, "states_at_the_fermi_level_per_eV_per_atom": 1.08, "mean_states_per_eV_per_atom_in_ranges_from_the_fermi_level": {"−1.5 to 0 eV": 1.36, "−0.3 to 0 eV": 1.27, "0 to 0.3 eV": 0.97, "0 to 1.5 eV": 0.98}, "shares_at_the_fermi_level_percent": {"Ti 3d": 47, "Nb 4d": 24, "Mn 3d": 14, "the rest": 14}, "states_at_the_fermi_level_per_eV_per_atom_of_its_element": {"Ti 3d": 1.02, "Nb 4d": 0.79, "Mn 3d": 0.92}}, "structure": {"cell": {"a": 5.555, "b": 4.557, "c": 7.989, "beta": 89.07}, "sites": [["Ti", "2e", 0.0005, 0.25, 0.2377], ["Ti", "2e", 0.3206, 0.25, 0.9221], ["Ti", "2e", 0.5002, 0.25, 0.2454], ["Nb", "2e", 0.1791, 0.25, 0.5826], ["Nb", "2e", 0.6784, 0.25, 0.5873], ["Mn", "2e", 0.8302, 0.25, 0.9227]], "relaxed_in": "r²SCAN", "starting_structure": "a calculated one from the Alexandria database"}, "ground_state": {"method": "r²SCAN", "program": "our DFT code", "energy_above_hull_meV_per_atom": 28, "magnetic_order": "ferrimagnetic"}, "notes_on_the_results": {"notes": ["Within 1.5 eV of the Fermi level the density of states, per eV and atom and averaged over about 0.1 eV, is highest (1.54) at −1.15 eV. Within 1.5 eV of the Fermi level it is lowest (0.80) at +1.05 eV."]}, "run_times": {"this_property": ["Our DFT code, r²SCAN single point with density of states (12 atoms, 280 k-points, 1,620-point k-mesh for the density of states, spin-polarised): 1.7 min on 16 vCPUs (AMD EPYC)."]}}